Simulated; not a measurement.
{"material": "amorphous Zr₇₈La₂₂ oxide", "nominal_atomic_percent": {"La": 7.61, "O": 65.4, "Zr": 26.99}, "how_its_cells_were_made": "The learned potential PET-MAD-S 1.6 cooled 6 melts of about 103 atoms (starting temperature 3600 to 4400 K) at 80 to 97 K/ps, with its pressure corrected to DFT's, to 45% of their starting temperature, and then to 300 K in a few ps. VASP, in r²SCAN+rVV10 without spin, then relaxed each glass's atoms and volume at 0 K. Springs kept the hot anions from pairing. So fast a quench leaves more disorder than a real glass has, and the composition may really crystallise or unmix.", "cell": "Number 5 of 6. One cell's values scatter about the glass's.", "atoms_in_the_cell": {"La": 8, "O": 68, "Zr": 28}, "structure": {"method": "A learned potential's quench, last relaxed in r²SCAN+rVV10 by our DFT code.", "cubic_cell_side_angstrom": 11.04, "positions_angstrom": {"La": [[4.11, 3.95, 1.39], [9.77, 10.02, 9.62], [9.81, 6.66, 3.59], [3.61, 10.37, 5.6], [6.23, 1.35, 3.94], [2.71, 6.11, 4.4], [6.49, 8.35, 4.26], [3.56, 3.02, 6.0]], "O": [[0.19, 6.18, 5.65], [7.02, 8.17, 9.21], [2.56, 8.11, 6.14], [5.24, 1.02, 6.36], [10.02, 0.13, 7.57], [1.9, 1.07, 5.83], [10.47, 9.01, 5.6], [10.23, 10.55, 1.89], [1.01, 9.62, 8.1], [8.11, 1.49, 5.89], [10.94, 3.2, 0.64], [0.71, 8.18, 3.17], [6.26, 6.1, 7.16], [4.67, 9.94, 3.51], [7.51, 3.52, 4.29], [1.91, 1.11, 8.95], [2.24, 2.6, 1.86], [3.26, 5.37, 6.73], [6.2, 3.0, 1.94], [0.05, 5.93, 1.48], [0.81, 8.58, 10.8], [0.21, 4.69, 9.58], [8.37, 0.42, 0.13], [2.37, 6.1, 10.59], [7.53, 3.07, 8.77], [10.51, 3.1, 5.99], [2.44, 5.27, 2.32], [7.58, 6.2, 4.35], [9.0, 8.79, 3.27], [4.57, 1.17, 0.5], [10.23, 2.66, 8.65], [3.94, 10.89, 8.61], [3.48, 8.33, 8.92], [3.87, 1.49, 4.02], [3.37, 8.21, 1.52], [10.99, 1.99, 2.97], [7.48, 10.63, 7.81], [0.0, 0.75, 10.67], [6.08, 3.55, 6.67], [7.25, 5.51, 9.65], [9.9, 8.02, 8.19], [1.64, 10.59, 3.22], [2.64, 3.36, 10.32], [7.95, 8.33, 6.3], [9.14, 5.24, 7.7], [5.2, 9.03, 6.91], [8.71, 8.67, 0.28], [4.86, 6.87, 5.13], [5.11, 9.27, 10.68], [9.33, 6.25, 10.34], [6.45, 0.19, 1.74], [8.38, 3.15, 0.39], [8.46, 1.72, 2.69], [5.43, 3.3, 10.4], [1.5, 3.44, 7.65], [4.4, 5.94, 9.0], [8.05, 5.9, 1.7], [1.18, 6.35, 8.09], [2.68, 10.48, 0.46], [4.11, 3.28, 8.28], [4.65, 4.37, 4.2], [6.55, 8.6, 1.8], [1.7, 3.62, 4.29], [7.49, 10.46, 4.52], [9.82, 4.21, 3.25], [10.3, 0.52, 5.02], [5.45, 6.3, 0.49], [6.02, 0.92, 9.36]], "Zr": [[2.58, 4.89, 8.83], [11.0, 4.78, 7.12], [0.8, 4.06, 2.33], [8.09, 7.1, 7.86], [9.94, 1.48, 1.19], [1.62, 9.13, 1.57], [6.65, 1.74, 0.23], [0.26, 6.5, 10.68], [6.22, 5.06, 5.23], [4.26, 7.18, 7.17], [8.71, 10.29, 6.15], [2.33, 10.04, 9.47], [4.72, 10.15, 1.44], [7.42, 7.03, 0.17], [5.89, 4.43, 8.61], [5.76, 9.84, 8.73], [8.13, 9.9, 1.71], [9.02, 4.25, 9.64], [6.86, 1.64, 7.42], [3.97, 1.75, 9.65], [9.41, 2.39, 4.43], [0.27, 1.49, 6.99], [0.76, 2.54, 9.94], [10.76, 9.92, 3.79], [0.6, 8.0, 6.96], [4.01, 7.32, 10.73], [1.95, 1.6, 3.56], [7.92, 4.02, 2.28]]}}, "density": {"method": "The volume that VASP's r²SCAN+rVV10 gave after the learned potential's quench.", "known_error": "It was 4% from the measured density (root mean square) in 45 oxide glasses and dense films.", "g_per_cm3": 5.87}, "thermal_conductivity": {"method": "Calculated by the harmonic theory of Allen and Feldman, in r²SCAN+rVV10 without spin, by our plane-wave PAW DFT code. That relaxed the cell's atoms again at its volume, to 0.003 eV/Å, and found its force constants by perturbation theory, at 500 eV and Γ. They were interpolated to 4×4×4 wavevectors, with the long-ranged forces of the Born charges. A mode's diffusivity sums its couplings to the others by the heat flux, and we gave that sum's delta function a Gaussian's standard deviation of 1 meV, which is four spacings of the lower half of the modes. The modes have Bose–Einstein statistics, and the structure is frozen at every temperature. Anharmonicity, the long free paths of sound waves, any electrons' heat and a film's interfaces are left out.", "known_error": "It usually reads low, and it failed its check on films. For about 55 bulk oxide glasses at room temperature, it gave a median 0.8 of the measured value, and 0.65 to 1.1 for eight in ten. About a quarter of those were measured as diffusivities, which we multiplied by our own heat capacities. For 19 oxide and nitride films the median was 0.8 too, but that range was 0.5 to 1.6, and it predicted the changes between one laboratory's films no better than assuming none. In–Zn and In–Ga–Zn oxides read 0.45 to 0.75, and no oxide of Hf or Zr could be checked. Other temperatures are nearly unchecked, and the cold values can be much lower still, as Si₃N₄'s was at 100 K.", "at_300_k_w_per_m_k": 0.984, "along_x_y_and_z_at_300_k_w_per_m_k": [1.0, 1.02, 0.933], "by_temperature_w_per_m_k": {"100 K": 0.484, "150 K": 0.682, "200 K": 0.822, "250 K": 0.918, "300 K": 0.984, "400 K": 1.06, "500 K": 1.11, "600 K": 1.13}}, "dielectric_response": {"method": "Perturbation theory in r²SCAN+rVV10 by our DFT code, on a shifted 2×2×2 mesh, with the ions' part from the harmonic modes at Γ. One soft mode can dominate that part in a cell.", "known_error": "These weren't themselves checked against measurements. In 356 oxide cells both constants were a median 2% above those of a method in VASP, whose static constant erred by about 25% against measured oxides. That one was 1.6 to 1.8 times too high for five of nine films with much La or Zr, and only 0.4 to 0.6 of the four highest measured constants, those of Nb₂O₅, SrTa₂O₆, LaLuO₃ and a bismuth borate.", "electronic_dielectric_constant": 4.73, "static_dielectric_constant": 28.7, "mean_born_charges_e": {"La": 4.35, "O": -2.61, "Zr": 5.1}}, "run_times": ["r²SCAN+rVV10 relaxation, perturbation theory with a field and Allen–Feldman sums in our DFT code (104 atoms): 772 s on 16 vCPUs (AMD EPYC)."]}